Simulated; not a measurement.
{"guest": "O", "face": "Rh(110)", "about": "O on the face and between the atoms under it. That bears on whether it gathers at the face of a growing film of Rh, or is buried in it.", "coverage": "1 O atom in the cell, or 1.6 on each nm²", "method": "Plane-wave PAW DFT in VASP 6.6.1, with its usual datasets at 450 eV. rev-vdW-DF2 made the structures, from the proposals of the learned potential PET-MAD. RPBE, BEEF-vdW and r²SCAN+rVV10 are single points on those, with all lengths scaled to each one's own lattice. The face is an ideal one, in a small cell with no other defect, and energies are electronic unless they say otherwise. The slab is Rh48, 9.3 Å thick with its lowest 12 atoms held, in a cell of 0.61 nm² by 22.9 Å. Its k-mesh is 3×3 for structures and 4×4 shifted for energies, which are extrapolated from a Gaussian smearing of 0.2 eV, and have a dipole correction. The slab's runs have no spin, and each state was tested for a magnet from one start in rev-vdW-DF2. Against rev-vdW-DF2's, lengths are +1.2% in RPBE, +1.2% in BEEF-vdW, -0.3% in r²SCAN+rVV10. A depth is measured from the surface that a ball of radius 4 Å traces as it rolls over the film's nuclei. An atom is on the face where that is negative, shallow down to 2.15 Å, and deep from there to 4.3 Å.", "search": "PET-MAD relaxed 141 starts of the atom, on the face and under it, and found 12 minima that leave the other atoms on their sites. DFT relaxed the lowest few of each zone, and also started in up to three shallow holes where PET-MAD has no minimum. A zone's state is the lowest that ended there. Any structure in which whole planes of the film had slid was set aside, even if lower, since these values are for the unfaulted film. PET-MAD then tried 16 bands between near minima, and 48 pushes of the atom. A top is the highest saddle that DFT converged on the lowest route that was found between two states, and was followed down on both sides. A route may begin at any site on the face whose depth is less than −0.8 Å, since moves along the face are taken to be easier. A lower state or route may exist, and a hop this near the face needn't have the bulk's barrier. Last, as a test, each buried state with a film atom over 0.6 Å off its clean site was shaken at random, by about 0.08 Å an atom, and relaxed again. One such shake can miss an unstable state.", "known_errors": ["Our check against measurements, mostly quoted ones, had only lone atoms in pure metals, with no halogen and only two on a lattice site. It added the interstitials' zero-point energies. For the deepest H's energy against the enthalpy of solution in the bulk, in 14 cases (H), rev-vdW-DF2 was off by a mean 0.11 eV (24% of their mean size), and by 21% in the changes between them, which met our mark. The first figure is 42% in RPBE, 52% in BEEF-vdW and 23% in r²SCAN+rVV10. For the face's state against the deepest, beside the enthalpy of segregation, in 15 cases (C, S, Si and H), rev-vdW-DF2 was off by a mean 0.29 eV (23% of their mean size), and by 56% in the changes between them, which missed our mark. The first figure is 25% in RPBE, 25% in BEEF-vdW and 30% in r²SCAN+rVV10. Those on a lattice site were off by 0.70 eV (50%) and 0.75 eV (79%), against measurements that we had marked beforehand as weak.", "For the barriers against measured ones, most of which are of diffusion in the bulk and were set beside the inner hop's, in 15 cases (C, H, N and O), rev-vdW-DF2 was off by a mean 0.24 eV (18% of their mean size), and by 34% in the changes between them, which missed our mark. The first figure is 17% in RPBE, 19% in BEEF-vdW and 19% in r²SCAN+rVV10.", "In random samples, the differences between a case's states and tops moved by a mean 0.01 eV (1% of their mean size) and at most 0.10 eV, in 174 cases, with two more k-points each way in rev-vdW-DF2. Lone atoms' formation energies then moved by a mean 0.01 eV (1% of their mean size) and at most 0.14 eV, in 171 cases. The Bader charges' grid wasn't tested.", "Our DFT code, a second code with its own datasets, differed on the energies between states and tops by a mean 0.02 eV (1% of their mean size) and at most 0.14 eV, in 122 cases, and in r²SCAN+rVV10 by a mean 0.02 eV (1% of their mean size) and at most 0.15 eV, in 122 cases. It didn't repeat the formation energies.", "On lattice sites, a larger slab moved those differences in rev-vdW-DF2 by a mean 0.11 eV (13% of their mean size) and at most 0.53 eV, in 18 cases, and the formation energies by a mean 0.09 eV (5% of their mean size) and at most 0.59 eV, in 20 cases.", "Between the atoms, a larger slab moved those differences in rev-vdW-DF2 by a mean 0.08 eV (4% of their mean size) and at most 0.37 eV, in 9 cases, and the formation energies by a mean 0.05 eV (4% of their mean size) and at most 0.20 eV, in 9 cases.", "With three times the starts, on the same potential, 1 of 119 states and 1 of 15 tops were new or over 0.05 eV lower."], "states": {"on the face": {"formation_energy_eV": {"from": "H2O less H2, in the gas", "rev-vdW-DF2": 0.1, "RPBE": 0.43, "BEEF-vdW": 0.31, "r²SCAN+rVV10": 0.14, "range": "0.33 eV, 135% of their mean size", "signs": "agree"}, "in_rev-vdW-DF2": {"depth_Å": -1.51, "height_over_the_clean_face's_outermost_atoms_Å": 1.34, "nearest_neighbours_Å": {"Rh": [1.88, 1.88]}, "bader_charge_e": -0.7, "largest_move_of_a_film_atom_Å": 0.08, "strain_energy_of_the_film_without_its_guests_on_the_structures_mesh_eV": 0.1, "wavenumbers_cm-1": "150 441 540", "it_and_its_neighbours_Å": "O 0.00 0.00 1.34; Rh 0.47 -1.31 0.07; Rh -0.46 1.31 0.07"}}, "shallow": {"formation_energy_eV": {"from": "H2O less H2, in the gas", "rev-vdW-DF2": 3.2, "RPBE": 3.61, "BEEF-vdW": 3.31, "r²SCAN+rVV10": 3.22, "range": "0.41 eV, 12% of their mean size", "signs": "agree"}, "energy_over_that_on_the_face_eV": {"rev-vdW-DF2": 3.09, "RPBE": 3.18, "BEEF-vdW": 3.0, "r²SCAN+rVV10": 3.08, "range": "0.18 eV, 6% of their mean size", "signs": "agree"}, "in_rev-vdW-DF2": {"depth_Å": 1.79, "height_over_the_clean_face's_outermost_atoms_Å": -2.29, "nearest_neighbours_Å": {"Rh": [1.95, 1.95, 1.96, 1.99]}, "bader_charge_e": -0.8, "largest_move_of_a_film_atom_Å": 0.7, "strain_energy_of_the_film_without_its_guests_on_the_structures_mesh_eV": 1.39, "wavenumbers_cm-1": "493 503 542", "it_and_its_neighbours_Å": "O 0.00 0.00 -2.29; Rh 0.67 1.82 -2.57; Rh 1.67 -0.97 -2.56; Rh -0.84 -0.29 -4.04; Rh -0.84 -0.30 -0.52"}}, "deep": {"formation_energy_eV": {"from": "H2O less H2, in the gas", "rev-vdW-DF2": 3.49, "RPBE": 3.84, "BEEF-vdW": 3.52, "r²SCAN+rVV10": 3.46, "range": "0.38 eV, 11% of their mean size", "signs": "agree"}, "energy_over_that_on_the_face_eV": {"rev-vdW-DF2": 3.38, "RPBE": 3.41, "BEEF-vdW": 3.21, "r²SCAN+rVV10": 3.32, "range": "0.20 eV, 6% of their mean size", "signs": "agree"}, "in_rev-vdW-DF2": {"depth_Å": 3.45, "height_over_the_clean_face's_outermost_atoms_Å": -3.79, "nearest_neighbours_Å": {"Rh": [1.91, 1.91, 1.92, 1.92]}, "bader_charge_e": -0.81, "largest_move_of_a_film_atom_Å": 0.44, "strain_energy_of_the_film_without_its_guests_on_the_structures_mesh_eV": 1.89, "wavenumbers_cm-1": "576 587 616", "it_and_its_neighbours_Å": "O 0.00 0.00 -3.79; Rh 0.94 0.33 -5.42; Rh 0.99 0.35 -2.19; Rh -1.61 1.04 -3.89; Rh -0.61 -1.82 -3.89"}}}, "barriers": {"rates": "By transition-state theory for one atom, at kT/h over the highest in free energy of the top and the two states, with no tunnelling or count of equivalent paths. Only that atom vibrates, harmonically and as in rev-vdW-DF2, with modes under 50 cm⁻¹ raised to that. At a top it has the two modes across its own motion.", "°C": [200, 300, 400], "from the face to the shallow state": {"route": "PET-MAD's route has 2 saddles, of which DFT tried the highest 2. DFT tried the tops of 2 routes.", "inward": {"barrier_eV": {"rev-vdW-DF2": 3.69, "RPBE": 3.75, "BEEF-vdW": 3.51, "r²SCAN+rVV10": 3.7, "range": "0.24 eV, 7% of their mean size"}, "rev-vdW-DF2_zero_point_change_to_the_top_eV": -0.01, "rev-vdW-DF2_prefactor_at_300_°C_per_s": "4.1e+12", "log10_rate_constant_per_s": {"rev-vdW-DF2": [-26.5, -19.7, -14.9], "RPBE": [-27.2, -20.2, -15.3], "BEEF-vdW": [-24.7, -18.2, -13.6], "r²SCAN+rVV10": [-26.7, -19.8, -15.0], "range": [2.5, 2.0, 1.7]}}, "outward": {"barrier_eV": {"rev-vdW-DF2": 0.59, "RPBE": 0.56, "BEEF-vdW": 0.51, "r²SCAN+rVV10": 0.63, "range": "0.12 eV, 21% of their mean size"}, "rev-vdW-DF2_zero_point_change_to_the_top_eV": -0.04, "rev-vdW-DF2_prefactor_at_300_°C_per_s": "9.9e+12", "log10_rate_constant_per_s": {"rev-vdW-DF2": [7.0, 8.1, 8.9], "RPBE": [7.4, 8.4, 9.1], "BEEF-vdW": [7.9, 8.8, 9.5], "r²SCAN+rVV10": [6.7, 7.8, 8.6], "range": [1.2, 1.0, 0.9]}}, "top_in_rev-vdW-DF2": {"depth_Å": 1.0, "height_over_the_clean_face's_outermost_atoms_Å": -1.48, "nearest_neighbours_Å": {"Rh": [1.95, 1.97, 2.08, 2.26]}, "bader_charge_e": -0.8, "largest_move_of_a_film_atom_Å": 1.12, "strain_energy_of_the_film_without_its_guests_on_the_structures_mesh_eV": 2.05, "wavenumbers_cm-1": "403 503", "it_and_its_neighbours_Å": "O 0.00 0.00 -1.48; Rh -1.03 1.09 -0.23; Rh 0.30 -1.88 -0.96; Rh 1.70 0.18 -2.66; Rh 1.70 0.19 0.00"}, "minima_on_its_two_sides_in_rev-vdW-DF2": {"outer": {"is": "on the face", "depth_Å": -0.98, "eV_against_the_top_on_the_structures_mesh": -2.86}, "inner": {"is": "shallow", "depth_Å": 1.5, "eV_against_the_top_on_the_structures_mesh": -0.38}}}, "from the shallow state to the deep state": {"route": "PET-MAD's route has 2 saddles, of which DFT tried the highest 2. DFT tried the tops of 2 routes.", "inward": {"barrier_eV": {"rev-vdW-DF2": 1.31, "RPBE": 1.22, "BEEF-vdW": 1.21, "r²SCAN+rVV10": 1.35, "range": "0.14 eV, 11% of their mean size"}, "rev-vdW-DF2_zero_point_change_to_the_top_eV": -0.03, "rev-vdW-DF2_prefactor_at_300_°C_per_s": "8.7e+12", "log10_rate_constant_per_s": {"rev-vdW-DF2": [-0.7, 1.7, 3.4], "RPBE": [0.3, 2.5, 4.1], "BEEF-vdW": [0.4, 2.6, 4.2], "r²SCAN+rVV10": [-1.1, 1.4, 3.1], "range": [1.5, 1.2, 1.1]}}, "outward": {"barrier_eV": {"rev-vdW-DF2": 1.02, "RPBE": 1.0, "BEEF-vdW": 1.0, "r²SCAN+rVV10": 1.11, "range": "0.11 eV, 11% of their mean size"}, "rev-vdW-DF2_zero_point_change_to_the_top_eV": -0.05, "rev-vdW-DF2_prefactor_at_300_°C_per_s": "1.1e+13", "log10_rate_constant_per_s": {"rev-vdW-DF2": [2.6, 4.5, 5.8], "RPBE": [2.9, 4.7, 6.0], "BEEF-vdW": [2.8, 4.7, 5.9], "r²SCAN+rVV10": [1.7, 3.7, 5.1], "range": [1.2, 1.0, 0.9]}}, "top_in_rev-vdW-DF2": {"depth_Å": 2.73, "height_over_the_clean_face's_outermost_atoms_Å": -3.04, "nearest_neighbours_Å": {"Rh": [1.93, 1.98, 1.99]}, "bader_charge_e": -0.83, "largest_move_of_a_film_atom_Å": 0.9, "strain_energy_of_the_film_without_its_guests_on_the_structures_mesh_eV": 2.52, "wavenumbers_cm-1": "432 608", "it_and_its_neighbours_Å": "O 0.00 0.00 -3.04; Rh 1.64 0.61 -2.23; Rh -0.49 -1.69 -3.96; Rh -1.46 1.02 -3.92"}, "minima_on_its_two_sides_in_rev-vdW-DF2": {"outer": {"is": "shallow", "depth_Å": 1.31, "eV_against_the_top_on_the_structures_mesh": -0.95}, "inner": {"is": "deep", "depth_Å": 3.45, "eV_against_the_top_on_the_structures_mesh": -1.01}}}}, "run_times": ["rev-vdW-DF2 single points on a crystal at several volumes in VASP (1 atoms): 361 s on 16 vCPUs (AMD EPYC).", "RPBE single points on a crystal at several volumes in VASP (1 atoms): 28 s on 16 vCPUs (Intel Xeon).", "BEEF-vdW single points on a crystal at several volumes in VASP (1 atoms): 242 s on 16 vCPUs (Intel Xeon).", "r²SCAN+rVV10 single points on a crystal at several volumes in VASP (1 atoms): 82 s on 16 vCPUs (AMD EPYC).", "a search with the learned potential PET-MAD, 6 runs (48 to 49 atoms): 14 to 515 s each on 16 vCPUs (AMD EPYC, Intel Xeon).", "rev-vdW-DF2 relaxation of a slab in VASP, with the learned potential PET-MAD choosing the steps, 12 runs (48 to 49 atoms): 502 to 4,333 s each on 16 vCPUs (AMD EPYC, Intel Xeon).", "rev-vdW-DF2 single point on a slab in VASP, with Bader's charges by critic2, 6 runs (48 to 49 atoms): 583 to 1,103 s each on 16 vCPUs (AMD EPYC).", "RPBE, BEEF-vdW and r²SCAN+rVV10 single points on a slab in VASP, 6 runs (48 to 49 atoms): 1,880 to 4,335 s each on 16 vCPUs (AMD EPYC, Intel Xeon).", "rev-vdW-DF2 test for spin in VASP (48 atoms): 7,636 s on 16 vCPUs (Intel Xeon).", "rev-vdW-DF2 test for spin, force constants of a guest, and single point without it in VASP, 5 runs (49 atoms): 3,562 to 15,819 s each on 16 vCPUs (AMD EPYC).", "rev-vdW-DF2 search for a saddle in VASP, with the learned potential PET-MAD choosing the steps, 6 runs (49 atoms): 1,726 to 2,770 s each on 16 vCPUs (AMD EPYC, Intel Xeon).", "rev-vdW-DF2 relaxations from a saddle's two sides in VASP, with the learned potential PET-MAD choosing the steps, 2 runs (49 atoms): 6,210 to 8,002 s each on 16 vCPUs (AMD EPYC, Intel Xeon).", "rev-vdW-DF2 band between two minima in VASP, with the learned potential PET-MAD choosing the steps (49 atoms): 16,155 s on 32 vCPUs (AMD EPYC).", "rev-vdW-DF2 relaxation of a molecule, and its single points in four functionals, in VASP, 2 runs (2 to 3 atoms): 132 to 209 s each on 16 vCPUs (AMD EPYC)."]}